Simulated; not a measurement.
{"formula": "MgSeO3", "space_group": "Pnma", "property": "point defect", "of": {"defect": "interstitial Mg"}, "method": {"name": "HSE06 supercell at one k-point, with the atoms held where r²SCAN left them after a search in PBEsol, and corrected for its size", "program": "VASP 6.6.1, with our DFT code for the band gap and the permittivities, and pydefect 0.10.1 for the correction"}, "notes": ["Charges from +2 to 0 were calculated, in a supercell of 80 atoms whose images lie 10.0 Å apart. There, at one mean-value k-point, away from Γ, VASP relaxed seven defect structures with PBEsol, and then, with r²SCAN, the best at each charge that the defect held. A relaxation stops, often at its first step in the second functional, once it is predicted to gain under 4 meV more in the first or 8 meV in the second, and that gain is counted. One that runs out of steps may have up to 50 meV left. The size correction (after Kumagai and Oba) uses a static permittivity of 7.2 to 10.6 by axis.", "Only its likeliest places were calculated, so a lower one may have been missed. Only the nearest neighbours are listed, so longer bonds may be left out.", "The remaining notes are on the crystal's structure and ground state.", "A real form can lie above another if it is made at high pressure or temperature. DFT can also misrank two forms, as r²SCAN puts rutile above anatase, and hcp Co above bcc.", "The gap in r²SCAN is typically 20 to 30% too narrow, by our tests."], "caution": "Some of these results are doubtful; see the notes after them.", "structure": {"cell": {"a": 5.933, "b": 7.663, "c": 5.004}, "sites": [["Mg", "4a", 0, 0, 0], ["Se", "4c", 0.0224, 0.25, 0.4819], ["O", "4c", 0.0691, 0.25, 0.8208], ["O", "8d", 0.1825, 0.0787, 0.3619]], "relaxed_in": "r²SCAN", "starting_structure": "a calculated one from the Materials Project"}, "values": {"host_band_gap_eV": 5.61, "stable_charges": [2, 0], "further_charges_may_be_stable": true, "transition_levels": [{"charges": "+2/0", "above_valence_band_eV": 2.86, "below_conduction_band_eV": 2.76}]}, "ground_state": {"method": "r²SCAN", "program": "our DFT code", "energy_above_hull_meV_per_atom": 37, "magnetic_order": "none"}, "notes_on_the_results": {"notes": ["VASP then ran HSE06 on three of the defect's structures and on the perfect cell, with the atoms held. Those are the states that were stable in r²SCAN or might become so, and the hybrid hasn't tested any other charge. The valence-band top is the perfect cell's highest level, moved by r²SCAN's step from its k-point to the true top, and the gap of 5.6 eV is HSE06's by our DFT code.", "As the Fermi level rises through the gap, the defect's charge goes from +2 to 0. (+2/0) lies 2.86 eV above the valence-band top and 2.76 eV below the conduction-band bottom. It takes more than one electron at once (negative U), and there the charge +1 lies 0.22 eV higher. No negative state was found to be stable in the gap.", "Counting from the valence-band top, the study from r²SCAN's energies, in the same gap, has (+2/0) at 2.77 eV.", "At a charge of +2, it has 4 O at 1.88 to 2.03 Å, and one Mg atom has moved 1.5 Å away from it. At a charge of 0, it has 4 O at 1.82 to 2.00 Å, and one Mg atom has moved 0.9 Å away from it.", "No run was made at a negative charge, since the search stops where PBEsol shows no level of the defect's own for more electrons, so such a state isn't ruled out.", "HSE06 often makes so wide a gap too narrow, by a few tenths of an eV or, in the widest, by over 2 eV, so levels may lie further from one edge or both than is given, and one just inside the true gap may be missed.", "The remaining notes are on the crystal's structure and ground state.", "The crystal lies 37 meV per atom above another structure of this formula, one built by analogy with a form of NiSeO₃, in space group C2/c."], "on_the_method": {"known_error": "This sort of defect wasn't checked systematically, but donors' levels deeper than 0.1 eV were 0.3 eV from measured ones on average, and anion vacancies' 0.5 eV."}}, "run_times": {"this_property": ["Our DFT code, r²SCAN single point (20 atoms, 54 k-points): 10 s on 4 vCPUs (AMD EPYC).", "Our DFT code, HSE06 single point with band energies (20 atoms, 24 k-points, bands at 2 k-points): 53 s on 16 vCPUs (AMD EPYC).", "Our DFT code, r²SCAN single point with band energies (20 atoms, 96 k-points, bands at 4 k-points): 14 s on 4 vCPUs (AMD EPYC).", "Our DFT code, r²SCAN DFPT Γ-point phonons, permittivity and Born charges with their ground state (20 atoms, 54 k-points, further k-points of its own for the field's response): 34 s on 16 vCPUs (AMD EPYC).", "pydefect, finite-size charge corrections, 9 runs: 2 s each on 4 vCPUs, summing to 18 s.", "Its runs, timed or not, include those on the perfect crystal, and the semilocal search for the defect's structures."]}}